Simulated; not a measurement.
{"material": "Im-3m W(100) on Fm-3m NdTe(100)", "family": "joints between two conductors", "design": {"substrate": "NdTe", "film": "W", "fit": 1}, "method": "One abrupt interface between two stoichiometric slabs in vacuum, at 0 K, with the film strained to the substrate. Indices are on the axes of each space group's standard setting. Each crystal was relaxed beforehand in r²SCAN+rVV10 in VASP. The learned potential PET-MAD ranked its faces and endings, and with D3 chose the arrangement, and but for magnetic metals and some other magnets set the film's thinning and inner displacements and each slab's far face, which DFT holds as they are. r²SCAN+rVV10 in our DFT code (PAW, 480 eV, dipole correction) relaxed up to 6 Å on each side of the interface, and the same atoms of each slab alone, for up to three pairs of endings. The values are those of the pair with the highest work of separation less the cost of its two cuts, which is the potential's less what the bare slabs gain in DFT.", "check_against_measurements": {"summary": "The works were compared with published values for 30 pairs. The 6 pairs of solid elements, whose values rest on estimated surface energies, were 0.27 J/m² off (root mean square), but the 24 of a metal on a carbide, nitride or boride, mostly measured as liquid drops and then raised by 28% (the median by which the solid metals' calculated surface energies exceed their liquids' measured surface tensions), were 1.3 J/m² too high on average, and their differences hardly beat predicting none (1.15 against 1.26 J/m²). The work functions of 41 faces, nearly all of elements, were 0.31 eV off, and 0.11 eV too low on average. Works between other compounds, and the distance, are unchecked. About a fifth of the library was added after this comparison: most of its magnets, ordered alloys and semimetals, every crystal of over 24 atoms, and those with Pr, Nd or a noble gas.", "properties": {"work of separation": {"bar": "missed, with an error in a change of 1.18 J/m², against a bar of 0.45 and 1.44 for predicting no change", "least_change_taken_as_resolved": "1.45 J/m²"}, "contact potential": {"bar": "missed, with an error in a change of 0.41 eV, against a bar of 0.30 and 0.82 for predicting no change", "least_change_taken_as_resolved": "0.45 eV"}}}, "warnings": ["The 4f electrons of Nd are held in the core, as for a trivalent atom, by pslibrary's PAW files with an added f projector that was set by agreement with VASP.", "Nothing tests how far the two crystals would react in time, or whether this interface could be grown. Other faces, endings or oxygen contents can give very different values."], "substrate": {"formula": "NdTe", "space_group": "Fm-3m", "lattice_lengths_A": [6.339, 6.339, 6.339], "face": "(100)", "cells_in_the_ending": 1, "outer_planes_before_relaxing": "NdTe, NdTe at 3.2 Å", "on_the_relaxed_bare_face": "each element's outermost atom lies at a depth of 0.0 Å for Te and 0.6 Å for Nd", "bare_work_function_eV": 3.09}, "film": {"formula": "W", "space_group": "Im-3m", "lattice_lengths_A": [3.159, 3.159, 3.159], "face": "(100)", "cells_in_the_ending": 1, "outer_planes_before_relaxing": "W, W at 1.6 Å", "note": "The lattice lengths are the unstrained crystal's, and the bare levels the strained film's.", "bare_work_function_eV": 4.48}, "fit": "2 cells of W(100) on 1 of NdTe(100), with [011] along [011], in 20.1 Å² and 24 atoms; the film is strained by +0.3% and +0.3% in the plane and −0.1% along its normal", "values": {"work_of_separation_J_per_m2": 2.93, "shortest_distance_across_A": 2.89, "contact_potential_eV": 1.39}, "standard_errors": {}, "definitions": {"work_of_separation_J_per_m2": "The energy to part the interface into two relaxed slabs, with the film still strained.", "shortest_distance_across_A": "The shortest distance between an atom of the substrate and one of the film.", "contact_potential_eV": "The film's work function less the substrate's, on the bare faces that join."}, "search": ["the learned potential PET-MAD, with D3's dispersion, relaxed 32 placings, and has a work of separation of 2.66 J/m² for this one", "NdTe ends, before relaxing and in one cell of its face, in NdTe, NdTe at 3.2 Å", "the potential has no spin, and was given La in place of Nd"], "other_endings": [], "bonding": "shortest distance across 2.89 Å (W–Te, the film's atom first); contacts within 1.17 times their covalent radii and 0.7 Å of both atoms' shortest: W–Te 24.9 per nm² at 2.89–3.34 Å, W–Nd 24.9 per nm² at 3.19–3.75 Å", "structure": {"cell_A": [[4.482, 0.0, 0.0], [0.0, 4.482, 0.0], [0.0, 0.0, 36.0]], "symbols": "Nd Te Nd Te Nd Te Nd Te W W W W W W W W W W W W W W W W", "substrate_atoms": 8, "positions_from_the_learned_potential_A": [[2.25, 2.24, 6.99], [0.0, 4.48, 6.54], [0.0, 4.48, 9.9], [2.24, 2.24, 10.08], [2.25, 2.23, 13.36], [0.01, 4.47, 13.1], [0.03, 4.47, 16.31], [2.27, 2.23, 16.75], [2.28, 2.25, 29.46], [0.03, 2.25, 28.08], [2.27, 2.25, 26.43], [0.03, 2.25, 24.89], [2.27, 2.24, 23.29], [0.03, 2.24, 21.74], [2.27, 2.24, 20.16], [2.27, 4.48, 18.63], [0.03, 0.0, 29.46], [2.27, 0.01, 28.08], [0.03, 0.0, 26.43], [2.27, 0.0, 24.89], [0.03, 0.0, 23.28], [2.27, 0.0, 21.74], [0.03, 0.0, 20.1], [0.03, 2.24, 18.63]], "relaxed_positions_A": [[2.25, 2.24, 6.99], [0.0, 4.48, 6.54], [0.0, 4.48, 9.9], [2.24, 2.24, 10.08], [2.25, 2.24, 13.22], [0.01, 4.48, 13.06], [0.02, 4.48, 16.22], [2.26, 2.24, 16.66], [2.27, 2.24, 29.32], [0.03, 2.24, 27.93], [2.27, 2.24, 26.29], [0.02, 2.24, 24.75], [2.27, 2.24, 23.14], [0.02, 2.24, 21.6], [2.27, 2.24, 19.99], [2.27, 4.48, 18.48], [0.03, -0.0, 29.32], [2.27, -0.0, 27.93], [0.03, -0.0, 26.29], [2.27, -0.0, 24.75], [0.02, -0.0, 23.14], [2.27, -0.0, 21.6], [0.02, -0.0, 19.96], [0.02, 2.24, 18.48]], "largest_force_eV_per_A": 0.05}, "run_times": ["structure search with the learned potential PET-MAD and D3 (24 atoms): 92 s on 16 vCPUs (AMD EPYC).", "r²SCAN+rVV10 relaxation of a slab in our DFT code, 3 runs (8 to 24 atoms): 30 to 83 s each on 16 vCPUs (AMD EPYC, Intel Xeon).", "r²SCAN+rVV10 single point of a slab in our DFT code, 3 runs (8 to 24 atoms): 11 to 51 s each on 16 vCPUs (AMD EPYC, Intel Xeon)."]}